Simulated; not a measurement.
{"formula": "Gd2P3N7", "space_group": "P-42_1m", "property": "altermagnetism and spin splitting", "method": {"name": "r²SCAN", "program": "dft", "known_error": "Its classing of a given order agreed with a second analysis for all 137 antiferromagnets in our tests, and r²SCAN overstated the largest splitting by 40% in the one metal that we set against photoemission (Yang et al., arXiv:2405.12575)."}, "notes": ["These values belong to the calculated collinear order, which may well not be the real one, and another order would have others.", "The remaining notes are on the crystal's structure and ground state.", "The gap in r²SCAN is typically 20 to 30% too narrow, by our tests.", "r²SCAN can choose the wrong magnetic order, or give one to a crystal that really has none."], "caution": "The crystal's structure or ground state is in some doubt; see the notes after the results.", "structure": {"cell": {"a": 7.401, "c": 5.074}, "sites": [["Gd", "4e", 0.1617, 0.6617, 0.4904], ["P", "2a", 0, 0, 0], ["P", "4e", 0.3583, 0.8583, 0.0315], ["N", "2c", 0, 0.5, 0.8312], ["N", "4e", 0.3582, 0.8582, 0.7219], ["N", "8f", 0.0822, 0.1645, 0.8156]], "relaxed_in": "r²SCAN", "starting_structure": "a guess, made by putting other elements into another crystal's structure, and relaxing or resizing it with learned potentials"}, "values": {"is_altermagnet": true, "largest_spin_moment_within_a_sphere_μB": 6.88, "wave_type": "d", "mean_splitting_in_the_top_1_eV_of_filled_states_eV": 0.024, "mean_splitting_in_the_bottom_1_eV_of_empty_states_eV": 0.007, "largest_splitting_in_those_filled_states_eV": 0.148, "is_clearly_below_other_sorts_of_order": false, "best_other_order_less_best_altermagnet_meV_per_magnetic_atom": 0.1}, "ground_state": {"method": "r²SCAN", "program": "dft", "energy_above_hull_meV_per_atom": 0, "magnetic_order": "antiferromagnetic", "kind_of_order_is_decided_in_this_method": false}, "notes_on_the_results": {"notes": ["In the calculated order, spins are parallel out to 3.39 Å, and opposed in all of the Gd–Gd pairs at 3.93 Å and in none at 5.07 Å. The real crystal's pattern can be another.", "It is an altermagnet, of d-wave type. No translation or inversion takes one spin's atoms to the other's, but a fourfold rotoinversion does. So the two spins' bands are split, with a sign that changes across two surfaces through Γ. Of the orders that were searched, the best that isn't an altermagnet lies within 0.5 meV per Gd of it, which is too close to rank. That compares the best order of each sort on the structure and k-points of the search's rougher runs, and so leaves out what each gains by relaxing. An order that alternates from cell to cell is no altermagnet. For each of the 5 distinct ways to double the cell, the one that is most like this order was also run, with no atom moved from this order's own relaxed structure. The lowest of those, which alternates across the (001) planes, lies within 0.5 meV per Gd of it, which is too close to rank. The energy that is given for the best other order counts the lowest of the doubled cells too.", "The splittings leave out spin–orbit coupling, and are between each band and the same band of the other spin at its k-point. A mean splitting is over a mesh of 251 k-points that is skewed to keep off the planes where symmetry allows no splitting. The largest splitting found in the top 1 eV of the filled states is 0.15 eV, between −0.77 and −0.62 eV from the valence top, at a point near k = (0.33, 0.33, 0). Bands are paired in order of energy, which understates a splitting where they cross. Here k is in the reciprocal axes of the conventional cell.", "The remaining notes are on the crystal's structure and ground state.", "The magnetic order is undecided, since the lowest states are too close to rank with confidence.", "The gap depends on the order: in r²SCAN and on the same k-points, another state, with a net moment of 7.0 μB per formula unit, has a gap that is 0.09 eV narrower."]}, "run_times": {"this_property": ["r²SCAN single point with band energies (24 atoms, 144 k-points, bands at 125 k-points, spin-polarised): 81 s on 16 vCPUs (Intel Xeon).", "r²SCAN single point (24 atoms, 64 k-points, spin-polarised): 49 s on 4 vCPUs (Intel Xeon).", "r²SCAN single point, 5 runs (48 atoms, 32 k-points, spin-polarised): 15 to 42 s each on 16 vCPUs (Intel Xeon), summing to 2.3 min.", "Together these used 62 vCPU-minutes."]}}